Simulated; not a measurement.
{"formula": "Zr2Rh3Ge", "space_group": "P6_3/mmc", "property": "Bader charges", "method": {"name": "r²SCAN, with Bader's analysis of the density", "program": "our DFT code", "known_error": "In our tests on over 100 crystals, our DFT code's and VASP's mean charges of an element differed by 0.01 e in the median, and by about 0.3 e at most, in perchlorates, where our DFT code's match a calculation with all the electrons."}, "notes": ["A Bader charge is not an oxidation state: in a salt it's usually smaller, and in an alloy it also counts how the atoms share the space.", "Our own script averages the atoms' charges, and gives any maximum of the density on a bond between two like atoms of a non-metal or metalloid to those atoms.", "Electrons between the atoms, as in an electride, count as an atom's unless the density has a maximum there."], "values": {"mean_charges_e": {"Zr": 1.57, "Rh": -1.01, "Ge": -0.11}, "mean_basin_volumes_Å3": {"Zr": 14.1, "Rh": 18.2, "Ge": 14.8}}, "structure": {"cell": {"a": 5.344, "c": 7.895}, "sites": [["Zr", "4f", "1/3", "2/3", 0.0603], ["Rh", "6h", 0.8301, 0.6602, 0.25], ["Ge", "2a", 0, 0, 0]], "relaxed_in": "r²SCAN", "starting_structure": "a calculated one from the Alexandria database"}, "ground_state": {"method": "r²SCAN", "program": "our DFT code", "energy_above_hull_meV_per_atom": 99, "magnetic_order": "none"}, "run_times": {"this_property": ["Our DFT code, r²SCAN single point with Bader charges (12 atoms, 567 k-points): 29 s on 4 vCPUs (Intel Xeon)."]}}